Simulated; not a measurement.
{"material": "amorphous Ni₆₁Nb₂₁B₉Ta₉", "family": "amorphous metals", "design": {"base": "Ni", "second": "B", "second_percent": 9, "third": "Nb", "third_percent": 21, "fourth": "Ta", "fourth_percent": 9}, "nominal_atomic_percent": {"B": 9.0, "Nb": 21.0, "Ni": 61.0, "Ta": 9.0}, "method": "The learned potential PET-MAD-S 1.6 cooled 6 melts of about 100 atoms (starting temperature 3900 to 4400 K) at 110 to 120 K/ps, with its pressure corrected to DFT's, to 45% of their starting temperature, and then to 300 K in a few ps. r²SCAN then relaxed each glass's atoms and volume at 0 K. So fast a quench leaves more disorder than a real glass has, and the composition may really crystallise or unmix. VASP then calculated the cells in r²SCAN at one k-point, without spin. A cell counts as relaxed if no force is over 0.15 eV/Å. For the moduli, our DFT code relaxed the atoms of each cell further, to a tolerance of 0.01 eV/Å, in r²SCAN at one k-point, at VASP's volume and with spin treated as in VASP. In the cells that gave moduli, atoms moved by up to 1.13 Å, so some of the moduli are of a slightly different structure from the other values'. Our DFT code then relaxed the atoms again under each of six strains, at ±1%. A cell gives no moduli if an atom then moves by over 0.15 Å. The cells that stay elastic may be stiffer than the others. A standard error from two or three cells can be far too small. One k-point is coarse for a metal, so a finer mesh could move the moduli either way. The moduli are Voigt's averages, an upper bound. Neighbours are counted within the mean of their solid-angle shells (but within 0.4 Å of the sum of their covalent radii for a pair of B or P with B, Si, P or Ge), and their means are over the atoms. The mean bond length averages each kind of bond's median. In the list of neighbours alone, the pairs of Nb and Ta with any metal are instead counted up to the first minimum in each pair's radial distribution function, pooled over our metallic glasses: 3.90 Å for Nb–Nb, 3.58 Å for Nb–Ni, 3.88 Å for Nb–Ta, 3.54 Å for Ni–Ta and 3.94 Å for Ta–Ta. Those minima are broad, and cutoffs that were 0.1 Å shorter would lower the count around Nb by 2% and Ta by 2%. The longest of those pairs needn't touch. The solid-angle shells leave out a large atom's furthest neighbours, so the mean coordination number is under this list's average of 12.9, and the mean bond length is shorter than it would be over this list's pairs. Counts up to those minima weren't in the check against measurements. The formation energy is from the elements' crystals and molecules, whose runs had their own cutoff and k-meshes, with no correction.", "check_against_measurements": {"summary": "Against measurements on amorphous metals, this method's mean error, and its root-mean-square error in a change, were: density 3% high and 9% (31 cases); Young's modulus 9% low and 17% (58 cases, and 2 with no value). Over amorphous materials of all sorts, they were 1% high and 2% for 50 bond lengths, and 1% high and 13% for 53 coordination numbers. No formation energy or thermal conductivity was compared. Magnetisations were compared almost only for alloys rich in Fe, Co and Ni. The spins start parallel, so a dilute alloy can keep a moment here and really be no ferromagnet, as Co₄₅Y₅₅ did, with 0.12 T. Moduli for which DFT relaxed the atoms under strain, as here, weren't compared with measurements. In those that were, a learned potential proposed how the atoms shift, which relaxes them less fully, and so gives stiffer values. So this record's method is probably further below measured moduli, on average, than that comparison shows.", "properties": {"density": {"bar": "missed, with an error in a change of 9%, against a bar of 5.5% and 80% for predicting no change", "least_change_taken_as_resolved": "10%"}, "Young's modulus": {"bar": "unchecked", "least_change_taken_as_resolved": "22%"}}}, "density_g_per_cm3": {"mean": 9.768, "standard_error": 0.013, "cells": 6}, "youngs_modulus_gpa": {"mean": 136.955, "standard_error": 2.748, "cells": 3}, "mean_coordination": {"mean": 11.917, "standard_error": 0.061, "cells": 6}, "mean_bond_length_angstrom": {"mean": 2.579, "standard_error": 0.003, "cells": 6}, "formation_energy_ev_per_atom": {"mean": -0.16, "standard_error": 0.004, "cells": 6}, "reuss_lower_bound_on_youngs_modulus_gpa": 127.913, "neighbours": {"B": {"B": {"number": 0.074, "median_distance_angstrom": 1.75}, "Nb": {"number": 2.5, "median_distance_angstrom": 2.462}, "Ni": {"number": 5.481, "median_distance_angstrom": 2.096}, "Ta": {"number": 0.963, "median_distance_angstrom": 2.484}}, "Nb": {"B": {"number": 1.071, "median_distance_angstrom": 2.462}, "Nb": {"number": 3.444, "median_distance_angstrom": 3.152}, "Ni": {"number": 10.032, "median_distance_angstrom": 2.67}, "Ta": {"number": 1.476, "median_distance_angstrom": 3.155}}, "Ni": {"B": {"number": 0.809, "median_distance_angstrom": 2.096}, "Nb": {"number": 3.454, "median_distance_angstrom": 2.67}, "Ni": {"number": 6.317, "median_distance_angstrom": 2.527}, "Ta": {"number": 1.445, "median_distance_angstrom": 2.633}}, "Ta": {"B": {"number": 0.963, "median_distance_angstrom": 2.484}, "Nb": {"number": 3.444, "median_distance_angstrom": 3.155}, "Ni": {"number": 9.796, "median_distance_angstrom": 2.633}, "Ta": {"number": 1.37, "median_distance_angstrom": 3.139}}}, "notes_on_the_results": {"remarks": ["Cell 1 gave no elastic constants. An atom moved by over 0.15 Å under a strain of 1%, which doesn't count as elastic.", "Cell 4 gave no elastic constants. An atom moved by over 0.15 Å under a strain of 1%, which doesn't count as elastic.", "Cell 5 gave no elastic constants. An atom moved by over 0.15 Å under a strain of 1%, which doesn't count as elastic."]}, "run_times": ["tight r²SCAN relaxation in our DFT code, 6 runs (98 to 102 atoms): 30 to 159 s each on 16 vCPUs (AMD EPYC).", "r²SCAN relaxations in our DFT code at a strain of each sign, 24 runs (98 to 102 atoms): 52 to 411 s each on 16 vCPUs (AMD EPYC, Intel Xeon)."]}